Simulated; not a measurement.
{"title": "CH₃* → CH₃(g), at a surface N atom on otherwise H-covered InN(000-1)", "sort": "desorption of a radical", "process": "epitaxy on InN from the vapour, or its doping, pretreatment or contamination", "equation": "CH₃* → CH₃(g)", "surface": "H-covered InN(000-1): the face that ends in N. Three top atoms in four bear H, except at the reacting site. The site is two neighbouring top atoms (N and N), of which the first bears CH₃ and the second H. The step takes place at the first of those two atoms. In the equation, * marks a group on the surface.", "series": [{"series": "desorption of a radical, as the crystal changes (reaction: CH₃* → CH₃(g); face: (000-1); cover of the other sites: H; other atom's group: H)", "what_changes": "the crystal", "here": "InN, at a surface N atom, with one top atom in four uncovered"}, {"series": "desorption of a radical, as the face changes (reaction: CH₃* → CH₃(g); crystal: InN; cover of the other sites: H; other atom's group: H)", "what_changes": "the face", "here": "(000-1), at a surface N atom, with one top atom in four uncovered"}, {"series": "desorption of a radical, as the reaction changes (crystal: InN; face: (000-1); cover of the other sites: H; other atom's group: H; at a surface N atom, with one top atom in four uncovered)", "what_changes": "the reaction", "here": "CH₃* → CH₃(g)"}], "method": {"slab": "The slab has 8 atomic layers, and was built at the bulk's r²SCAN+rVV10 lattice constants. Its lowest two layers are held, as is the underside's ending of H on three dangling bonds in four and NH₃ on the fourth. The top's reconstruction and cover were chosen, and weren't tested against others. For this record DFT relaxed all but the 45 held atoms of the slab's 129 (In₄₈CH₂₉N₅₁), in a periodic cell of 12.25 by 12.25 Å at 120° (1.30 nm²) that is 27.5 Å high.", "dft": "Plane-wave PAW DFT in our DFT code, with a cutoff of 510 eV (around which the plane waves fade out), a 2×2 mesh of k-points shifted from Γ by 0.5 and 0.5 of a step, Gaussian smearing of 0.02 eV and a dipole correction. Each gas is one molecule in a box, at the same cutoff. Structures were converged on r²SCAN+rVV10's own forces, to 0.03 eV/Å unless a doubt says otherwise, by our optimiser, in which a learned potential only chooses the next point. Each energy is then a single point with a search for lower electronic states, magnetic ones included. The values in HSE06-D3(BJ), rev-vdW-DF2, RPBE and ωB97M-V are such single points on r²SCAN+rVV10's structures, and not those methods' own minima or saddles. RPBE has no dispersion term, so can put a state that dispersion binds, as it does a large adsorbed molecule, far too high.", "search": "Where a state's sites or forms were searched, that was done with the potential PET-MAD (PET-MAD-S 1.6, learned from r²SCAN without spin), with D3(BJ) added. DFT relaxed the lowest few, and its lowest is given, passing over any that were seen to have split or swapped atoms. A lower form may exist."}, "known_errors": ["Too few measurements were found to check this sort of step. Against the measured barrier to methyl's desorption from GaAs(001), whose face and coverage needn't be ours, r²SCAN+rVV10 was 0.37 eV too low (19% of its size). On the same structures the error was 0.26 eV (13%) in HSE06-D3(BJ), 0.36 eV (18%) in rev-vdW-DF2, 0.74 eV (38%) in RPBE.", "On our structures, mostly of non-metals, VASP's single points repeated 133 of r²SCAN+rVV10's barriers to 0.008 eV on average (1% of their mean size), and 159 reaction energies to 0.012 eV (1%). A finer k-mesh moved such values by under 0.01 eV on average (under 1%), and by 0.17 eV at most.", "Energies are electronic ones, extrapolated to no smearing, with no zero-point, thermal or entropy terms and no spin–orbit coupling. They hold for this slab and coverage, and the slab's size wasn't varied for this case."], "values": [{"quantity": "desorption energy", "definition": "The energy that it takes to break the N–C bond and carry the radical to the gas, with the surface relaxed before and after. No path between the two was calculated.", "eV": {"r²SCAN+rVV10": 3.52, "HSE06-D3(BJ)": 3.8, "rev-vdW-DF2": 3.75, "RPBE": 3.21}, "agreement": "The slab's 3 methods with dispersion agree on the sign, and span 0.28 eV, or 8% of r²SCAN+rVV10's value. RPBE, without dispersion, has the same sign as r²SCAN+rVV10."}], "states": {"about": "All of these are r²SCAN+rVV10's, unless a key names another method. An atom's number is its place in the cell, and a bonded neighbour is any atom within about 1.3 times the sum of the covalent radii, which at a saddle can be a mere contact. Atoms' moments are Hirshfeld's. A slab's gap and edges are those of the whole thin slab at its k-points, surface states and underside included, so they aren't the material's own. Those points omit Γ, so they can overstate even the slab's gap, and serve only to compare states. Where a molecule has no bound empty level, its LUMO is a state of its box. The dipole is the whole cell's, and is positive where its positive end is on top.", "each": [{"state": "the surface before", "formula": "In₄₈CH₂₉N₅₁", "forms_relaxed_by_dft": 2, "bonded_neighbours_Å": {"N6": "C126 1.49, In17 2.16, In20 2.18, In16 2.18", "C126": "H128 1.10, H127 1.10, H129 1.10, N6 1.49"}, "bader_charges_e": {"N6": -1.34, "C126": 0.33}, "gap_eV": {"r²SCAN+rVV10": 1.37, "HSE06-D3(BJ)": 1.99}, "band_edges_from_the_vacuum_eV": {"r²SCAN+rVV10": {"highest_filled": -4.47, "lowest_empty": -3.1}, "HSE06-D3(BJ)": {"highest_filled": -4.86, "lowest_empty": -2.87}}, "dipole_e_Å": 0.18, "positions_Å": "N6 4.09 3.54 17.74; In16 5.06 1.71 17.03; In17 2.06 3.54 16.99; In20 5.06 5.36 17.03; C126 4.08 3.54 19.22; H127 3.60 4.44 19.62; H128 3.57 2.66 19.63; H129 5.10 3.52 19.63"}, {"state": "the surface after", "formula": "In₄₈N₅₁H₂₆", "forms_relaxed_by_dft": 2, "bonded_neighbours_Å": {"N6": "In17 2.13, In16 2.14, In20 2.14"}, "bader_charges_e": {"N6": -1.16}, "moments_muB": {"cell": 1.0, "N6": 0.77}, "gap_eV": {"r²SCAN+rVV10": 0.72, "HSE06-D3(BJ)": 1.53}, "band_edges_from_the_vacuum_eV": {"r²SCAN+rVV10": {"highest_filled": -4.56, "lowest_empty": -3.83}, "HSE06-D3(BJ)": {"highest_filled": -4.92, "lowest_empty": -3.39}}, "dipole_e_Å": 0.11, "positions_Å": "N6 4.10 3.54 17.44; In16 5.08 1.67 17.05; In17 2.02 3.54 16.98; In20 5.08 5.40 17.05"}, {"state": "CH₃ in the gas", "formula": "CH₃", "bonded_neighbours_Å": {"C1": "H4 1.08, H3 1.08, H2 1.08"}, "bader_charges_e": {"C1": -0.1}, "moments_muB": {"molecule": 1.0, "C1": 0.82}, "homo_lumo_gap_eV": {"r²SCAN+rVV10": 3.84, "HSE06-D3(BJ)": 4.4}}]}, "run_times": ["relaxations with the learned potential PET-MAD and D3(BJ), 2 runs (125 to 129 atoms): 31 to 38 s each on 8 vCPUs (AMD EPYC).", "r²SCAN+rVV10 relaxation in our DFT code, with the learned potential PET-MAD choosing the steps, 4 runs (125 to 129 atoms): 111 to 1,165 s each on 16 vCPUs (AMD EPYC, Intel Xeon).", "r²SCAN+rVV10 single point in our DFT code, with a search for lower electronic states, 4 runs (125 to 129 atoms): 239 to 297 s each on 16 vCPUs (AMD EPYC, AMD EPYC 9755, Intel Xeon 6975P-C).", "rev-vdW-DF2 single point in our DFT code, with a search for lower electronic states, 2 runs (125 to 129 atoms): 105 to 407 s each on 16 vCPUs (AMD EPYC, AMD EPYC 9755).", "RPBE single point in our DFT code, with a search for lower electronic states, 2 runs (125 to 129 atoms): 129 to 313 s each on 16 vCPUs (AMD EPYC, Intel Xeon).", "HSE06-D3(BJ) single point in our DFT code, with a search for lower electronic states, 2 runs (125 to 129 atoms): 27 to 28 s each on one H100.", "ωB97M-V single point in our DFT code, with a search for lower electronic states (129 atoms): 66 s on one H100.", "r²SCAN+rVV10 relaxation of a molecule in our DFT code, with the learned potential PET-MAD choosing the steps (4 atoms): 38 s on 8 vCPUs (AMD EPYC).", "r²SCAN+rVV10 single point of a molecule in our DFT code, with a search for lower electronic states (4 atoms): 19 s on 8 vCPUs (AMD EPYC).", "rev-vdW-DF2 single point of a molecule in our DFT code, with a search for lower electronic states (4 atoms): 12 s on 8 vCPUs (AMD EPYC).", "RPBE single point of a molecule in our DFT code, with a search for lower electronic states (4 atoms): 8 s on 8 vCPUs (AMD EPYC).", "HSE06-D3(BJ) single point of a molecule in our DFT code, with a search for lower electronic states (4 atoms): 12 s on 8 vCPUs (AMD EPYC).", "ωB97M-V single point of a molecule in our DFT code, with a search for lower electronic states (4 atoms): 27 s on 8 vCPUs (AMD EPYC)."]}